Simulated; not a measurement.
{"formula": "Cr3B7O13Br", "space_group": "F-43c", "property": "band gap", "method": {"name": "HSE06, without phonons or spin–orbit coupling", "program": "dft", "known_error": "In our tests on 44 magnetic insulators of 3d metals, HSE06 missed the measured gap, mostly an edge of absorption, by 0.7 eV on average, and was usually too wide."}, "notes": ["Excitations within a partly filled d shell can absorb light far below this gap.", "The remaining notes are on the crystal's structure and ground state.", "r²SCAN+U can choose the wrong magnetic order, or give one to a crystal that really has none."], "caution": "The crystal's structure or ground state is in some doubt; see the notes after the results.", "structure": {"cell": {"a": 12.141}, "sites": [["Cr", "24c", 0, 0.25, 0.25], ["B", "24d", 0.25, 0, 0], ["B", "32e", 0.0799, 0.0799, 0.0799], ["O", "8a", 0, 0, 0], ["O", "96h", 0.0191, 0.0963, 0.1797], ["Br", "8b", 0.25, 0.25, 0.25]], "relaxed_in": "r²SCAN+U (U = 1 eV on Cr)", "starting_structure": "a measured one from the Crystallography Open Database"}, "values": {"band_gap_eV": 4.34, "gap_type": "indirect, but nearly direct", "valence_top_at": "L", "conduction_bottom_at": "X", "least_direct_gap_eV": 4.37, "least_direct_gap_at": "L", "sizes_of_the_largest_moments_within_atomic_spheres_μB": {"Cr": 3.17}}, "ground_state": {"method": "r²SCAN+U", "program": "dft", "energy_above_hull_meV_per_atom": 0, "band_gap_eV": 2.51, "magnetic_order": "antiferromagnetic"}, "notes_on_the_results": {"notes": ["The remaining notes are on the crystal's structure and ground state.", "The lowest calculated mixture of competing phases rests on the fitted energy of Cr, with which that metal's compounds are usually off by 0.1 eV for each of its atoms, and seldom by over 0.3. Alloys and other metal-rich compounds of Cr are left out in r²SCAN+U, and one of them might lower the mixture."]}, "run_times": {"this_property": ["HSE06 single point with band energies (48 atoms, 16 k-points, bands at 2 k-points, spin-polarised): 2.4 min on 16 vCPUs (AMD EPYC)."]}}